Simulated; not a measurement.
{"fragment": "SiO", "formula": "SiO", "face": "Ir(111)", "about": "Part of a survey of atoms and small clusters of C, B, Si and P, some with N or O, which a precursor or co-reactant might leave in the thermal atomic layer deposition of Ir on itself. The slab was cut from the crystal at rev-vdW-DF2's lattice (a = 3.859 Å), and is 11.1 Å thick, with its lowest 67% of atoms held. In rev-vdW-DF2's tests of this slab with Cl, CO and an adatom, a finer k-mesh than the energies' moved an energy of adsorption by up to 0.02 eV (1.0%), a wider cell (where the site was the same) by 0.05 eV (2.3%), and more held layers by 0.06 eV (2.9%), where the percentages are of those energies' mean size.", "method": "Plane-wave PAW DFT. rev-vdW-DF2 made the structures and vibrations, from starts that learned potentials proposed, and r²SCAN+rVV10, optB88-vdW and RPBE are single points on those structures. optB88-vdW is close kin to rev-vdW-DF2, so their agreement shows little, and RPBE has no dispersion, so it binds large fragments too weakly. A star marks what is adsorbed. Each fragment is alone in its cell on a clean face, where a film that grows is crowded and rough. Energies are electronic, with no zero-point energy unless they say so. The slab is Ir96, with its lowest 64 atoms held, in a cell of 1.03 nm² by 27.5 Å, with a dipole correction. Its k-mesh is 2×2 shifted for structures and 3×3 shifted for energies, which are extrapolated from a Gaussian smearing of 0.2 eV. Each energy had a search for lower electronic states. rev-vdW-DF2's also tested for a magnet, and the other methods have spin only where it found one. Free molecules and solids were relaxed in rev-vdW-DF2 too, in cells and meshes of their own, and each method has one cutoff for them and the slab. Atoms count as bonded within 1.22 times the sum of their covalent radii plus 0.1 Å, and hollows of different stacking aren't told apart. Wavenumbers are with the slab held still, so by the reduced mass the stretch of a bond to one of its atoms is too low, by up to about half where that atom is much the lighter.", "search": "The learned potential PET-MAD relaxed 40 starts, which were made by docking it at random sites. It then tried 16 changes to the lowest. Another learned potential relaxed 48 more starts. DFT relaxed 3 of the proposed structures.", "known_errors": ["Against 9 binding energies of H, O and small molecules on Ru, Rh and Ir, derived from measurements, the mean absolute error was 0.33 eV (29% of the mean size) in rev-vdW-DF2, 0.49 (43%) in r²SCAN+rVV10, 0.33 (29%) in optB88-vdW and 0.29 (25%) in RPBE. In rev-vdW-DF2, all of them were too strong. RPBE's error is mostly that of NH₃ and two alkanes, which it binds too weakly or not at all. In rev-vdW-DF2, 7 differences between them of over 0.2 eV (0.61 on average) were 25% off, and 100% had the right sign. So rev-vdW-DF2 missed our pass mark (0.2 eV and 25%, with differences under 50% off and 85% right in sign). Trends between faces are barely tested. No measured case had a halogen, a precursor or a large ligand, or was on Mo or a compound.", "No measured case had B, Si, P, a bare cluster or a C–C scission, and the error in an energy of formation grows with each atom.", "A random 75 early fragments were searched again, about three times as hard and from another seed. In rev-vdW-DF2 that found a state over 0.1 eV lower (3% of a mean formation energy) in 6 of them, by at most 0.8 eV. The larger ones among them had had about 50 to 65 starts on PET-MAD, where later ones have 112."], "adsorption_energy_eV": {"reaction": "SiO(g) → SiO*", "rev-vdW-DF2": -2.95, "r²SCAN+rVV10": -3.49, "optB88-vdW": -2.85, "RPBE": -2.55, "range": "0.94 eV, 32% of their mean size (0.64 eV without RPBE)", "signs": "agree"}, "formation_energy_eV": {"reaction": "H2O(g) + SiH4(g) → SiO* + 3 H2(g)", "rev-vdW-DF2": -1.64, "r²SCAN+rVV10": -1.74, "optB88-vdW": -1.62, "RPBE": -1.19, "range": "0.55 eV, 36% of their mean size (0.12 eV without RPBE)", "signs": "agree"}, "desorption": {"about": "Whole, by detailed balance with an ideal gas, assuming that every collision sticks with no barrier, on 15 sites a nm². It may react sooner. The adsorbate's atoms vibrate harmonically on a rigid slab, with imaginary modes and those under 50 cm⁻¹ raised to that, which understates the entropy of what is loosely bound.", "°C": [200, 300, 400], "rev-vdW-DF2_zero_point_change_on_adsorbing_eV": 0.05, "free_energy_of_adsorption_at_10_Pa_eV": {"rev-vdW-DF2": [-1.76, -1.53, -1.29], "r²SCAN+rVV10": [-2.31, -2.07, -1.84], "optB88-vdW": [-1.67, -1.43, -1.2], "RPBE": [-1.36, -1.13, -0.89]}, "log10_rate_constant_per_s": {"rev-vdW-DF2": [-14.7, -9.4, -5.7], "r²SCAN+rVV10": [-20.5, -14.2, -9.7], "optB88-vdW": [-13.7, -8.5, -4.9], "RPBE": [-10.4, -5.9, -2.7], "range": [10.1, 8.3, 7.0], "range_without_RPBE": [6.8, 5.7, 4.8]}}, "in_rev-vdW-DF2": {"bonded": "Si to 3 Ir", "bonds_to_the_slab_Å": {"Si2–Ir(s)": [2.4, 2.41, 2.41]}, "own_bonds_Å": {"O1–Si2": 1.54}, "bader_charge_e": 0.68, "bader_charges_e": {"O1": -1.33, "Si2": 2.0}, "work_function_eV": {"clean": 5.75, "with_it": 6.74}, "d_band_centre_of_the_bonded_atoms_when_clean_eV": -2.13, "largest_move_of_a_slab_atom_Å": 0.09, "wavenumbers_cm-1": "104 106 177 181 286 1143", "poses_and_their_eV_above_it_on_the_structures_mesh": [["Si to 3 Ir", 0.0], ["Si to 3 Ir", 0.1], ["O to 1 Ir; Si to 3 Ir", 0.22]], "structure_Å": "O1 0.00 0.00 3.36; Si2 0.00 0.00 1.82; Ir(s) -1.43 -0.81 0.06; Ir(s) 1.42 -0.82 0.06; Ir(s) -0.01 1.64 0.06"}, "run_times": ["a search for a fragment's poses with the learned potential PET-MAD (98 atoms): 194 s on 16 vCPUs (Intel Xeon).", "relaxations with a learned potential, and not DFT (98 atoms): 4 s on one shared H100.", "rev-vdW-DF2 relaxation of a slab, 4 runs (96 to 98 atoms): 58 to 216 s each on 16 vCPUs (AMD EPYC, Intel Xeon).", "rev-vdW-DF2 single point on a slab, with a search for lower electronic states, 3 runs (96 to 98 atoms): 30 to 669 s each on 16 vCPUs (AMD EPYC, Intel Xeon).", "r²SCAN+rVV10 single point on a slab, with a search for lower electronic states, 2 runs (96 to 98 atoms): 206 to 510 s each on 16 vCPUs (AMD EPYC, Intel Xeon).", "optB88-vdW single point on a slab, with a search for lower electronic states, 2 runs (96 to 98 atoms): 52 to 81 s each on 16 vCPUs (AMD EPYC).", "RPBE single point on a slab, with a search for lower electronic states, 2 runs (96 to 98 atoms): 39 to 211 s each on 16 vCPUs (AMD EPYC, Intel Xeon).", "rev-vdW-DF2 force constants of an adsorbate by finite differences in the DFT code (98 atoms): 571 s on 16 vCPUs (Intel Xeon)."]}